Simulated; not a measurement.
{"formula": "AgZnIn2", "space_group": "R-3m", "property": "orbital make-up of the electronic states", "method": {"name": "r²SCAN, with Löwdin's projections of the states", "program": "our DFT code", "known_error": "In our tests on 61 crystals, our DFT code and VASP agreed within 0.05 eV on a centre and 1 point on a share nine times in ten, but another choice of orbitals often changes a share by 10 to 60% of itself, and typically moves a centre by 0.1 eV, or by 0.3 for an early metal's d and 0.7 for a metal's p."}, "notes": ["Our DFT code projects the states on free atoms' orbitals, made orthogonal by Löwdin's method, and our own script averages over energy, so counts and shares are approximate.", "A shell's centre is the mean energy of the middle 80% of its filled states, over all its element's atoms, and its marks are the means around their 10% and 90% points. Its count includes its share of the bonds, so a formally empty shell has one too.", "In our tests against measurement (in arXiv:1505.05245 and arXiv:2007.11150), r²SCAN put the d states of Zn and Cd 1.6 to 3.2 eV too high.", "Energies are from the Fermi level, and states are counted down to −12 eV, or −17 for Zn 3d, In 5s and In 5p. A shell may have gaps between its marks, so its centre is a mean and needn't be a level. Weight in a distant band can pull a mark far out, and the centre too.", "Densities of states are of both spins, and are converged to about 5%, except beside narrow peaks and in dips. Those at the Fermi level are averaged over about 0.1 eV, so beside a steep edge they take in its tail.", "The rest of the states lies in shells that aren't named, such as most elements' outer s, or in no orbital, as between the atoms. Most metals' empty p shells aren't projected on, so their neighbours' counts and shares take in part of that weight.", "These states are calculated without spin–orbit coupling, which would split In 5p."], "values": {"filled_shells": {"Ag 4d": {"electrons_per_atom": 9.8, "centre_eV": -5.15, "lower_mark_eV": -6.0, "upper_mark_eV": -4.2}, "Zn 3d": {"electrons_per_atom": 10.0, "centre_eV": -7.65, "lower_mark_eV": -7.9, "upper_mark_eV": -7.4}, "In 5s": {"electrons_per_atom": 1.4, "centre_eV": -5.31, "lower_mark_eV": -8.9, "upper_mark_eV": -1.3}, "In 5p": {"electrons_per_atom": 2.4, "centre_eV": -3.55, "lower_mark_eV": -7.8, "upper_mark_eV": -0.6}}, "states_at_the_fermi_level_per_eV_per_atom": 0.29, "mean_states_per_eV_per_atom_in_ranges_from_the_fermi_level": {"−1.5 to 0 eV": 0.34, "−0.3 to 0 eV": 0.28, "0 to 0.3 eV": 0.32, "0 to 1.5 eV": 0.32}, "shares_at_the_fermi_level_percent": {"In 5p": 60, "In 5s": 17, "Ag 4d": 4, "Zn 3d": 1, "the rest": 19}, "states_at_the_fermi_level_per_eV_per_atom_of_its_element": {"Ag 4d": 0.047, "Zn 3d": 0.006, "In 5s": 0.097, "In 5p": 0.35}}, "structure": {"cell": {"a": 3.285, "c": 26.438}, "sites": [["Ag", "3a", 0, 0, 0], ["Zn", "3b", 0, 0, 0.5], ["In", "6c", 0, 0, 0.2488]], "relaxed_in": "r²SCAN", "starting_structure": "a calculated one from the Alexandria database"}, "ground_state": {"method": "r²SCAN", "program": "our DFT code", "energy_above_hull_meV_per_atom": 98, "magnetic_order": "none"}, "notes_on_the_results": {"notes": ["Within 1.5 eV of the Fermi level the density of states, per eV and atom and averaged over about 0.1 eV, is highest (0.39) at −0.80 eV. Within 1.5 eV of the Fermi level it is lowest (0.27) at −0.10 eV."]}, "run_times": {"this_property": ["Our DFT code, r²SCAN single point with density of states (4 atoms, 13×13×13 k-mesh, 23×23×23 k-mesh for the density of states): 23 s on 16 vCPUs (Intel Xeon)."]}}